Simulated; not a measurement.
{"series": "Capture at the levels of Pt_Hf in Hf₀.₅Zr₀.₅O₂ in hafnia's polar orthorhombic form, with Hf and Zr in alternate (001) planes", "what_changes": "the charge", "about": "These values are gathered from the members' own records, and the series may have further members that aren't given here. A pair of members is compared in the methods that have both. The methods disagree on it if two put it in opposite orders, each by more than any stated margin, and it's otherwise too close to tell if one is within that margin. Signs are counted likewise. A percentage is null where the mean size is within the margin. Agreement between methods doesn't show that they're right.", "quantities": [{"quantity": "the level above the valence band, in eV", "methods_and_checks": ["DFT, in supercells of 120 to 224 sites, with the screened hybrid HSE06, r²SCAN with 1/ε∞ of exact exchange (DD-r²SCAN), the middle-range hybrid HISS and plain r²SCAN. Each has its own band edges and its own curves, along the line between the two charges' minima. A small v is a vacancy. HSE06's levels passed their lab check, missing 55 measured ones, mostly in Si, Ge and GaN, by 0.13 eV on average (10% of the gap), while HISS's and r²SCAN's failed it. HSE06's differences within a host missed by 0.14 eV, nearly their own mean size, its only three in oxides were about 0.4 eV too shallow, and no gate oxide or silicon nitride was checked."], "members": [{"member": "(+1/0)", "HSE06": 1.04, "DD-r²SCAN": 1.39, "HISS": 1.45, "r²SCAN": 0.48}, {"member": "(0/-1)", "HSE06": 2.89, "DD-r²SCAN": 3.13, "HISS": 3.38, "r²SCAN": 2.15}, {"member": "(-3/-4)", "note": "-3 is never the stable charge. Its own record has further notes. In Pt_Hf(-3), Pt has left its site. In Pt_Hf(-4), Pt has left its site.", "HSE06": 3.74, "DD-r²SCAN": 4.14, "HISS": 4.55, "r²SCAN": 2.89}, {"member": "(-5/-6)", "note": "-5 is never the stable charge. Its own record has further notes. In Pt_Hf(-5), Pt has left its site. In Pt_Hf(-6), Pt has left its site.", "HSE06": 4.19, "DD-r²SCAN": 4.61, "HISS": 4.97, "r²SCAN": 3.39}], "agreement": {"margin": 0.03, "all methods": {"on_each_member's_sign": {"disagree": 0}, "on_each_pair's_order": {"disagree": 0}}, "DD-r²SCAN against HSE06": {"on_each_member's_sign": {"disagree": 0}, "on_each_pair's_order": {"disagree": 0}, "mean_difference": 0.352, "mean_absolute_difference_as_percent_of_the_mean_size": 11.9, "mean_absolute_difference_in_changes_between_members_as_percent_of_their_mean_size": 5.7}, "HISS against HSE06": {"on_each_member's_sign": {"disagree": 0}, "on_each_pair's_order": {"disagree": 0}, "mean_difference": 0.622, "mean_absolute_difference_as_percent_of_the_mean_size": 21.0, "mean_absolute_difference_in_changes_between_members_as_percent_of_their_mean_size": 14.5}, "r²SCAN against HSE06": {"on_each_member's_sign": {"disagree": 0}, "on_each_pair's_order": {"disagree": 0}, "mean_difference": -0.738, "mean_absolute_difference_as_percent_of_the_mean_size": 24.9, "mean_absolute_difference_in_changes_between_members_as_percent_of_their_mean_size": 9.0}}}, {"quantity": "the mean of the two charges' relaxation energies, in eV", "methods_and_checks": ["DFT, in supercells of 120 to 224 sites, with the screened hybrid HSE06, r²SCAN with 1/ε∞ of exact exchange (DD-r²SCAN), the middle-range hybrid HISS and plain r²SCAN. Each has its own band edges and its own curves, along the line between the two charges' minima. A small v is a vacancy. These missed their lab check: 20 in HSE06, mostly in GaN, were too large by 0.17 eV on average (53% of their mean), as an offset and not a factor, though changes within a host were good to 28%."], "members": [{"member": "(+1/0)", "note": "r²SCAN's rests on an extended curve.", "HSE06": 0.98, "DD-r²SCAN": 1.03, "HISS": 1.15, "r²SCAN": 0.77}, {"member": "(0/-1)", "HSE06": 1.71, "DD-r²SCAN": 1.75, "HISS": 1.89, "r²SCAN": 1.51}, {"member": "(-3/-4)", "note": "-3 is never the stable charge. Its own record has further notes. In Pt_Hf(-3), Pt has left its site. In Pt_Hf(-4), Pt has left its site.", "HSE06": 1.51, "DD-r²SCAN": 1.58, "HISS": 1.65, "r²SCAN": 1.38}, {"member": "(-5/-6)", "note": "-5 is never the stable charge. Its own record has further notes. In Pt_Hf(-5), Pt has left its site. In Pt_Hf(-6), Pt has left its site.", "HSE06": 1.03, "DD-r²SCAN": 1.09, "HISS": 1.11, "r²SCAN": 1.01}], "agreement": {"margin": 0.03, "all methods": {"on_each_member's_sign": {"disagree": 0}}, "DD-r²SCAN against HSE06": {"on_each_member's_sign": {"disagree": 0}, "on_each_pair's_order": {"disagree": 0}, "mean_difference": 0.055, "mean_absolute_difference_as_percent_of_the_mean_size": 4.2, "mean_absolute_difference_in_changes_between_members_as_percent_of_their_mean_size": 3.7}, "HISS against HSE06": {"on_each_member's_sign": {"disagree": 0}, "mean_difference": 0.142, "mean_absolute_difference_as_percent_of_the_mean_size": 10.9, "mean_absolute_difference_in_changes_between_members_as_percent_of_their_mean_size": 12.4}, "r²SCAN against HSE06": {"on_each_member's_sign": {"disagree": 0}, "on_each_pair's_order": {"disagree": 0}, "mean_difference": -0.14, "mean_absolute_difference_as_percent_of_the_mean_size": 10.7, "mean_absolute_difference_in_changes_between_members_as_percent_of_their_mean_size": 24.0}}}, {"quantity": "the classical barrier to capturing an electron, in eV, where the level is in the gap and the curves give one under 2.5", "methods_and_checks": ["DFT, in supercells of 120 to 224 sites, with the screened hybrid HSE06, r²SCAN with 1/ε∞ of exact exchange (DD-r²SCAN), the middle-range hybrid HISS and plain r²SCAN. Each has its own band edges and its own curves, along the line between the two charges' minima. A small v is a vacancy. These missed their lab check: half of 16 in HSE06 were 0.12 to 2.3 eV where the measured activation energy is under 0.09, so a high one doesn't show that the real capture is slow."], "members": [{"member": "(+1/0)", "note": "HSE06's is over 2.5."}, {"member": "(0/-1)", "note": "HSE06's, DD-r²SCAN's, HISS's and r²SCAN's rest on an extended curve."}, {"member": "(-3/-4)", "note": "-3 is never the stable charge. Its own record has further notes. In Pt_Hf(-3), Pt has left its site. In Pt_Hf(-4), Pt has left its site.", "HISS": 0.09, "r²SCAN": 0.02}, {"member": "(-5/-6)", "note": "-5 is never the stable charge. Its own record has further notes. In Pt_Hf(-5), Pt has left its site. In Pt_Hf(-6), Pt has left its site.", "HSE06": 0.03, "DD-r²SCAN": 0.09, "HISS": 0.03, "r²SCAN": 0.0}]}, {"quantity": "the classical barrier to capturing a hole, in eV, where the level is in the gap and the curves give one under 2.5", "methods_and_checks": ["DFT, in supercells of 120 to 224 sites, with the screened hybrid HSE06, r²SCAN with 1/ε∞ of exact exchange (DD-r²SCAN), the middle-range hybrid HISS and plain r²SCAN. Each has its own band edges and its own curves, along the line between the two charges' minima. A small v is a vacancy. These missed their lab check: half of 16 in HSE06 were 0.12 to 2.3 eV where the measured activation energy is under 0.09, so a high one doesn't show that the real capture is slow."], "members": [{"member": "(+1/0)", "note": "HSE06's, DD-r²SCAN's, HISS's and r²SCAN's rest on an extended curve.", "HSE06": 0.0, "DD-r²SCAN": 0.06, "HISS": 0.03, "r²SCAN": 0.02}, {"member": "(0/-1)"}, {"member": "(-3/-4)", "note": "-3 is never the stable charge. Its own record has further notes. In Pt_Hf(-3), Pt has left its site. In Pt_Hf(-4), Pt has left its site. HSE06's is not found, as too few points count."}, {"member": "(-5/-6)", "note": "-5 is never the stable charge. Its own record has further notes. In Pt_Hf(-5), Pt has left its site. In Pt_Hf(-6), Pt has left its site. HSE06's is over 2.5. r²SCAN's rests on an extended curve."}]}]}